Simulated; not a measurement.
{"formula": "C5H9NO2", "space_group": "P2_12_12_1", "property": "refractive index and optical absorption", "method": {"name": "r²SCAN+rVV10 by independent particles, moved to HSE06's gap, without excitons, local fields, phonons or spin–orbit coupling", "program": "dft", "known_error": "In our tests on three crystals of molecules or rare-gas atoms the refractive index was 6 to 9% too high, partly because their relaxed cells are denser than the measured ones."}, "notes": ["The onsets rest on HSE06's gap, which is too narrow in such crystals, and leave out excitons, which lower a real edge and so take back much of that error, or reverse it. In our two tests, that gap lay 0.3 and 0.4 eV above the measured edge of absorption.", "Coordinates of k are in the reciprocal axes of the conventional cell.", "The remaining notes are on the crystal's structure and ground state.", "In a crystal of molecules, the gap in r²SCAN+rVV10 was typically 35 to 45% narrower than by G₀W₀ in our tests."], "caution": "The crystal's structure or ground state is in some doubt; see the notes after the results.", "values": {"refractive_index_at_long_wavelengths": 1.58, "electronic_permittivity": 2.5, "refractive_index_at_589_nm": 1.59, "refractive_index_at_589_nm_by_polarisation": {"along a": 1.6, "along b": 1.61, "along c": 1.57}, "birefringence_at_long_wavelengths": 0.045, "birefringence_at_589_nm": 0.047, "abbe_number": 64, "onset_of_direct_absorption_at_1_per_μm_eV": 6.54, "onset_above_band_gap_eV": 0.17, "onset_of_direct_absorption_at_10_per_μm_eV": 7.24, "direct_absorption_at_589_nm_per_μm": 0, "efficiency_of_an_ideal_solar_cell_0.5_μm_thick_by_direct_absorption_percent": 0.0}, "structure": {"cell": {"a": 5.149, "b": 8.139, "c": 13.188}, "sites": [["C", "4a", 0.1031, 0.1103, 0.3896], ["C", "4a", 0.0953, 0.788, 0.7684], ["C", "4a", 0.1216, 0.6651, 0.8544], ["C", "4a", 0.1474, 0.1194, 0.2751], ["C", "4a", 0.2143, 0.9523, 0.4336], ["H", "4a", -0.0038, 0.1384, 0.0233], ["H", "4a", -0.0052, 0.1907, 0.2383], ["H", "4a", 0.0677, 0.3708, 0.717], ["H", "4a", 0.0629, 0.1295, 0.6112], ["H", "4a", 0.0036, 0.9223, 0.0096], ["H", "4a", 0.1029, 0.6125, 0.0902], ["H", "4a", 0.0658, 0.73, 0.6948], ["H", "4a", 0.1525, -0.0025, 0.2408], ["H", "4a", 0.225, 0.5539, 0.8306], ["O", "4a", 0.1079, 0.8212, 0.4104], ["O", "4a", 0.2251, 0.2533, 0.4314], ["N", "4a", 0.0775, 0.0348, 0.9928]], "relaxed_in": "r²SCAN+rVV10", "starting_structure": "a measured one from the Crystallography Open Database"}, "ground_state": {"method": "r²SCAN+rVV10", "program": "dft", "energy_above_hull_meV_per_atom": 142, "magnetic_order": "none"}, "notes_on_the_results": {"notes": ["Every transition is moved up by 1.30 eV, which makes the least direct gap 6.52 eV, as in HSE06. The band gap in HSE06 is 6.37 eV, and without phonons nothing is absorbed between the two.", "The transition across r²SCAN+rVV10's least direct gap, at a point near k = (0.35, 0, 0), is weak: its Kane energy 2|p|²/m is 0.04 eV, as a mean over polarisations (0.00 along a, 0.01 along b and 0.11 along c). The first transition at that point whose mean Kane energy is 1 eV or more lies 0.80 eV higher.", "Some polarisation reaches 1 per μm at 6.52 eV, and at 6.61 eV all of them do, a spread of 0.08 eV. By axis, it is first reached at 6.55 eV along a, 6.61 eV along b and 6.52 eV along c.", "Up to 14 eV, the mean ε₂, smoothed by 0.1 eV, has 6 peaks, of which the lowest in energy and the most prominent are 0.30 at 6.8 eV, 2.4 at 7.5 eV, 2.1 at 10.8 eV and 3.2 at 13.5 eV.", "The remaining notes are on the crystal's structure and ground state.", "Its volume ends 8% smaller and its cell's a ends 6% shorter than in the measured structure from which it began. The calculation leaves out thermal and zero-point expansion."]}, "run_times": {"this_property": ["HSE06 single point with band energies (68 atoms, 18 k-points, bands at 7 k-points): 51 s on 16 vCPUs (AMD EPYC).", "r²SCAN+rVV10 single point with independent-particle optics (68 atoms, 36 k-points, 18-point k-mesh for the optics, 239 bands, k·p interpolation between the k-points): 48 s on 16 vCPUs (Intel Xeon).", "r²SCAN+rVV10 single point with independent-particle optics (68 atoms, 36 k-points, 1 k-point for the optics, 103 empty bands): 30 s on 16 vCPUs (AMD EPYC).", "Together these used 34 vCPU-minutes."]}}